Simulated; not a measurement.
{"film": "amorphous In–Ga–Zn oxide (In:Ga:Zn = 1:3:6)", "defect": "one Cl in place of an O", "series": "Cl atoms in place of O in amorphous In–Ga–Zn oxide (In:Ga:Zn = 1:3:6), from site to site", "method": "Plane-wave PAW DFT in our DFT code, at the one k-point (¼, ¼, ¼) and at the film's own fixed lattice. r²SCAN found the structures, with the middle of a smooth cutoff at 330 eV in the searches and then at 540 eV. HSE06, DD-PBE0 and HISS are single points at those structures, at 510 eV. DD-PBE0 has 1/ε∞ = 0.288 of exact exchange, by the film's calculated ε∞, and HISS is a double range-separated hybrid. An even number of electrons was relaxed without spin, and then tested for a lower magnetic state in r²SCAN, but not in the hybrids. \"HSE06, relaxed\" is no single point, but has each structure converged again in HSE06. At each charge DFT relaxed starting structures about the site. Where a first round of those gave a form of the wanted sort, with an even number of electrons, a learned potential proposed more. The lowest form of that sort was taken, which needn't be the lowest in the cell. Where hops were searched, it then settled, step by step, into any lower minimum that it reaches with its charge kept, either over less than 0.2 eV or, if that minimum is no hop away, by a way no higher than its lowest hop. The film wasn't annealed about it. At +1 it's the ion Cl⁻ at the chosen O's site, or within 2.5 Å of it. At −1, r²SCAN searched for a form that traps two further electrons on metals, of which one lies within 4.2 Å of that site or of the ion. Where there is none, or the level (+1/−1) lies over the conduction edge, it's a shallow donor as far as this search shows, and any such trap is at most metastable. Its starts had the ion at or beside its site, so that form and level are for an ion that has had no time to diffuse away. Parting into a neutral vacancy and a distant ion is often lower, and is estimated apart, where both were calculated. That adds the vacancy's formation energy to that of the added ion that is its cell's lowest in r²SCAN, with no interaction or barrier. Charge 0 wasn't searched, since all three traps of one electron that we tested gave it to the band in a larger cell. A formation energy has the Fermi level at the same method's conduction edge, counts Cl from ½Cl₂ and O from ½O₂ at rest, and has Kumagai and Oba's correction for a charge's images. A level (q/q′) is the Fermi level at which those charges' lowest forms tie. Unless they say otherwise, levels are counted from the same method's conduction edge in the perfect cell, with its atoms at rest, so a positive one is in the band. The valence edge is that cell's highest filled level, and a level under it means that the holes would rather be in the band. Two charges' forms may lie at different places, and what is calculated from both then includes the energy of that move. The edges are from a 2×2×2 mesh through Γ. Electrons that spread over more than a quarter of the atoms are the band's, and give no value. Atoms' charges and spins, lengths and harmonic wavenumbers are r²SCAN's, the last with all but the defect's own atoms held. A free energy adds the ideal gases, those atoms' modes and an O₂'s spin states, less the chosen O's three modes for each O of the film that those atoms include or replace, and no other change in the film's vibrations or edges. To see whether the glass itself had relaxed, each of r²SCAN's forms was undone and relaxed, which can miss a gain. A form one hop away wasn't, and may include one. It's the end of a hop that was recorded, and others may end lower. In, Ga and Zn count as bonded to O, F or N within 2.65, 2.35 and 2.5 Å, and to Cl within 0.35 more. Two anions are bonded within 2.1 Å, or 2.3 with Cl. A metal's count of O leaves out an added O₂. Its bond to O is broken or made if it passes that length by 0.15 Å on both sides. Coordinates are in Å from the middle of the defect's anions, or from the O that has most of a lone hole, as are a form's distances to the chosen site and to other forms. The film's change leaves out any atom that is added or taken out, with its bonds.", "film's_making": "The film is modelled by 8 cubic, periodic and stoichiometric cells of 154 atoms, with no surface and no hydrogen of their own. A learned potential cooled each from a melt, at 10 K/ps from 1,900 to 700 K, at no pressure. r²SCAN relaxed the cells to zero pressure, though a cube keeps a shear stress of about 1 GPa, and aged them: it put a vacancy (neutral, and +2) or a proton at each O, or a hydride beside each metal atom, relaxed, undid that and relaxed again, and kept any form that was over 0.04 eV lower with no O–O or metal–metal bond. A wider search can still find lower ones. A sputtered or ALD film isn't made so, and its structure may differ.", "known_errors": "At 30 sites of ten such defects in three compositions, r²SCAN's search was repeated with up to twice the starts and other random shakes. Of their 55 forms, 51 kept their energy within 0.05 eV. The other four differed by 0.3 to 0.5 eV (20 to 35% of r²SCAN's mean gap), two each way, so a search can miss a lower form. The two that fell were among the five traps beside F or Cl, so the level (+1/−1) may well be too high, there by 0.15 eV. In cells four times as large, relaxed again in r²SCAN at the lower cutoff and with no new search, 55 formation energies moved by 0.13 eV, and 39 levels by 0.12 (root mean squares; both about 9% of that gap). Those of charged added O, of two holes and of two trapped electrons moved by up to 0.5. At the same structures, 16 r²SCAN levels differed in VASP by 0.04 eV, and 47 formation energies by 0.08 (root mean squares; 3 and 6% of that gap). At 15 sites this defect's formation energy at +1 was higher there, by 0.13 eV (9%) on average, for a reason that we haven't traced. From each method's conduction edge, 27 two-electron levels of added O, and of N, F or Cl in an O's place, lay on average 0.60 eV higher in r²SCAN than in the RPA with G₀W₀'s edge, and 0.42 higher in HSE06 (20 and 14% of G₀W₀'s gap). DD-PBE0's and HISS's differed from the RPA's by 2 and 4% of it (root mean squares).", "lab_check": "No energy or level of this defect in an amorphous film was compared with a measurement, so those and their trends with composition are unchecked. In crystals, the enthalpies of making ZnCl₂, GaCl₃ and InCl₃ from their metals' oxides and Cl₂, with O₂ given off, were compared with measured ones, at 298 K and with r²SCAN's harmonic modes. HSE06's were 0.06 eV off for each Cl (a root mean square; 25% of these small enthalpies), within our bar of 0.2 eV, r²SCAN's 28%, DD-PBE0's 24% and HISS's 9%. HSE06's changes between metals were off by 12% of the measured changes, within our bar of 50%. None has dispersion, which would lower these open crystals, so errors may cancel there. HSE06's gap of amorphous InGaZnO₄ is 21% under measured ones, and DD-PBE0's and HISS's are 8 to 9% over.", "cell": {"atoms": "In7 Ga21 Zn42 O84", "side_Å": 12.38, "film's_density_g/cm³": 5.44}, "site": "cell 2, site 80 (InGaZn2), an O that was chosen at random, apart from its cell's others", "that_O_in_the_perfect_film": {"its_metals_(and_how_many_O_each_has)": "Ga at 1.85 Å (4 O), Zn at 1.96 Å (4 O), Zn at 2.05 Å (4 O), In at 2.63 Å (5 O)", "Bader_charge_e": -1.31, "electron's_potential_energy_over_the_mean_at_O_eV": 0.03, "atoms_within_3.5_Å_of_it_xyz": "O 0.00 0.00 0.00; Ga 1.60 -0.07 0.92; Zn -0.06 -1.75 -0.88; Zn 0.07 1.47 -1.43; In -2.58 0.17 -0.50; O 1.13 -1.36 2.19; O -1.97 -1.73 -1.14; O -1.66 1.06 -2.15; O 2.97 -0.44 -0.31; O 0.36 3.03 -0.25; O 2.27 1.39 1.79; O 1.68 1.28 -2.52; O 1.12 -1.97 -2.39; O -2.79 1.72 0.91"}, "cell's_gap_eV": {"r²SCAN": 1.45, "HSE06": 2.64, "DD-PBE0": 3.71, "HISS": 3.54, "HSE06, relaxed": 2.67}, "calculated_static_permittivity_in_the_correction": 11.7, "charges": [{"charge": "+1", "starting_structures": "23", "it_is": "a chloride ion", "its_anions": [{"atom": "Cl", "its_metals_(and_how_many_O_each_has)": "Zn at 2.35 Å (3 O), Zn at 2.55 Å (3 O), Ga at 2.63 Å (4 O), In at 2.78 Å (4 O)", "Bader_charge_e": -0.67}], "from_the_chosen_site_Å": 0.42, "film's_change": {"furthest_move": "Ga by 0.80 Å", "move_over_0.5_Å": "1 Ga", "bonds_made": "1 Ga–O"}, "atoms_within_3.5_Å_xyz": "Cl 0.00 0.00 0.00; Zn 0.05 -1.97 -1.29; Zn 0.13 1.58 -2.00; Ga 2.41 -0.41 0.97; In -2.60 0.07 -0.96; O 1.31 -1.60 1.88; O -1.85 -1.85 -1.51; O 0.47 2.95 -0.66; O -1.53 0.91 -2.55; O 2.53 1.33 1.48; O -2.77 1.55 0.52; O 3.13 -0.56 -0.72; Ga -0.28 -1.47 2.90; Zn -2.05 1.10 2.32; Zn -0.99 3.11 0.60; O -1.92 -0.74 2.79", "its_own_atoms'_wavenumbers_cm⁻¹": [246, 216, 140], "formation_energy_eV": {"r²SCAN": 1.58, "HSE06": 1.9, "DD-PBE0": 2.31, "HISS": 2.27, "HSE06, relaxed": 1.92}, "of_which_the_images'_correction_in_r²SCAN_eV": 0.09, "to_add_for_a_free_energy_eV": {"against": "1 bar of Cl₂ and 0.2 bar of O₂", "100 °C": -0.05, "250 °C": -0.07}}, {"charge": "−1", "starting_structures": "43, of which 25 shared their charge with a band, or had no bond to hold it", "it_is": "a chloride ion, with two electrons trapped near it", "its_anions": [{"atom": "Cl", "its_metals_(and_how_many_O_each_has)": "Zn at 2.44 Å (4 O), In at 2.60 Å (4 O), Zn at 2.66 Å (4 O), Ga at 2.67 Å (3 O), Zn at 2.82 Å (3 O)", "Bader_charge_e": -0.69}], "trapped_electrons": {"of_the_highest_filled_level": "Zn with 3 O has 20% (and gains 0.44 e), Ga with 3 O has 19% (and gains 0.61 e)", "closest_of_those_metals": "Zn–Ga at 2.47 Å, against 2.97 in the perfect film"}, "from_the_chosen_site_Å": 1.43, "film's_change": {"furthest_move": "O by 0.83 Å", "move_over_0.5_Å": "1 O", "bonds_broken": "1 Zn–O"}, "atoms_within_3.5_Å_xyz": "Cl 0.00 0.00 0.00; Zn -1.69 0.54 1.68; In -2.04 -0.54 -1.53; Zn -0.17 2.65 0.09; Ga 2.41 -1.08 -0.36; Zn 0.78 0.95 -2.53; O -2.79 0.69 0.03; O -0.10 2.12 1.97; O 1.14 2.41 -1.30; O -1.36 -1.25 2.35; Ga 0.31 -1.94 2.25; Zn 0.85 -2.36 -1.78; O 1.91 -2.09 1.23; O 3.06 0.47 0.52; O -0.88 0.29 -3.10; O -1.09 -2.38 -2.09", "its_own_atoms'_wavenumbers_cm⁻¹": [249, 209, 163], "trapped_electrons'_Kohn–Sham_level_from_the_conduction_edge_eV": {"r²SCAN": 0.01, "HSE06": -0.54, "DD-PBE0": -1.45, "HISS": -0.99, "HSE06, relaxed": -0.67}, "formation_energy_eV": {"r²SCAN": 3.34, "HSE06": 3.25, "DD-PBE0": 2.83, "HISS": 3.17, "HSE06, relaxed": 3.21}, "of_which_the_images'_correction_in_r²SCAN_eV": 0.13, "to_add_for_a_free_energy_eV": {"against": "1 bar of Cl₂ and 0.2 bar of O₂", "100 °C": -0.04}}], "between_the_charges'_forms_in_r²SCAN_Å": {"+1 and −1": 1.0}, "levels_from_the_conduction_edge_eV": {"(+1/−1)": {"r²SCAN": 0.88, "HSE06": 0.68, "DD-PBE0": 0.26, "HISS": 0.45, "HSE06, relaxed": 0.65}}, "stablest_of_these_charges_at_the_conduction_edge,_before_any_hop": {"r²SCAN": "+1", "HSE06": "+1", "DD-PBE0": "+1", "HISS": "+1", "HSE06, relaxed": "+1"}, "those_methods_agree_on_it": true, "formation_energy_of_this_site's_bare_vacancy,_before_any_settling_elsewhere,_by_charge_eV": {"+2": {"r²SCAN": 3.45, "HSE06": 3.67, "DD-PBE0": 4.61, "HISS": 4.63, "HSE06, relaxed": 3.71}, "0": {"r²SCAN": 3.87, "HSE06": 3.68, "DD-PBE0": 3.76, "HISS": 4.11, "HSE06, relaxed": 3.68}}, "energy_of_filling_it_from_½Cl₂,_with_electrons_at_the_conduction_edge_eV": {"from charge 0 to +1": {"r²SCAN": -2.28, "HSE06": -1.78, "DD-PBE0": -1.44, "HISS": -1.84, "HSE06, relaxed": -1.75}, "from charge +2 to +1": {"r²SCAN": -1.87, "HSE06": -1.76, "DD-PBE0": -2.3, "HISS": -2.36, "HSE06, relaxed": -1.78}}, "if_it_parts_into_that_vacancy_and_a_distant_ion": {"added_ions_compared_in_this_cell": 1, "formation_energy_of_the_lowest_at_−1_eV": {"r²SCAN": -1.01, "HSE06": -0.86, "DD-PBE0": -1.39, "HISS": -1.42, "HSE06, relaxed": -0.89}, "its_sum_with_the_neutral_vacancy's_eV": {"r²SCAN": 2.86, "HSE06": 2.82, "DD-PBE0": 2.37, "HISS": 2.69, "HSE06, relaxed": 2.79}, "that_sum_over_the_searched_form_at_−1_eV": {"r²SCAN": -0.48, "HSE06": -0.44, "DD-PBE0": -0.46, "HISS": -0.48, "HSE06, relaxed": -0.42}, "level_(+1/−1)_with_that_sum,_from_the_conduction_edge_eV": {"r²SCAN": 0.64, "HSE06": 0.46, "DD-PBE0": 0.03, "HISS": 0.21, "HSE06, relaxed": 0.43}}, "repeats": [{"method": "r²SCAN in VASP 6.6.1, with its usual PAW potentials (In_d, Ga_d, Zn, O and Cl), at 600 eV and at the same k-point and structures. Where a filled level lies within 0.5 eV of the conduction edge, the lower of a singlet and a triplet is taken. A charged cell's PBEsol start warns of BRMIX, as it begins from neutral atoms. The gases, the alignment, the gap and the edge are VASP's own, the last two from a run at Γ alone.", "cell's_gap_eV": 1.42, "formation_energy_by_charge_eV": {"+1": 1.72, "−1": 3.4}, "level_(+1/−1)_from_the_conduction_edge_eV": 0.84}], "notes": ["At charge −1, in r²SCAN, the highest filled level lies over the conduction edge or within 0.3 eV of it, so in a larger cell the band may take its electrons.", "In r²SCAN, HSE06, DD-PBE0, HISS and relaxed HSE06 it's a shallow donor here, unless the ion can leave its site behind, and this form at −1 is at most metastable."], "note_on_the_runs": "A run of rough relaxations has up to four, with the time of all and the steps of the longest.", "run_times": ["rough r²SCAN relaxations of a search, in our DFT code, 22 runs (154 atoms): 88 to 939 s each on 4 vCPUs (AMD EPYC, Intel Xeon).", "relaxations with a learned potential, and not DFT (154 atoms): 6 s on one shared H100.", "r²SCAN relaxation and single point, in our DFT code, 2 runs (154 atoms): 192 to 359 s each on 8 vCPUs (AMD EPYC, AMD EPYC 9755).", "single points in HSE06, DD-PBE0, HISS, with the search for lower states, in our DFT code, 2 runs (154 atoms): 39 s each on one H100.", "HSE06 relaxation and single point, in our DFT code, 2 runs (154 atoms): 21 to 26 s each on one H100.", "r²SCAN force constants by finite differences, in our DFT code, 3 runs (154 atoms): 166 to 342 s each on 8 vCPUs (AMD EPYC, AMD EPYC 9755).", "the molecule Cl₂ in each method, with its modes, in our DFT code (2 atoms): 319 s on 8 vCPUs (Intel Xeon).", "the molecule O₂ in each method, in our DFT code (2 atoms): 270 s on 8 vCPUs (AMD EPYC).", "rough r²SCAN relaxations of a search, in our DFT code (154 atoms): 44 s on 8 vCPUs (AMD EPYC).", "r²SCAN relaxation and single point, in our DFT code (154 atoms): 11 s on one H200.", "single points in HSE06, DD-PBE0, HISS, with the search for lower states, in our DFT code (154 atoms): 33 s on one H200.", "HSE06 relaxation and single point, in our DFT code (154 atoms): 37 s on one H200.", "single points in r²SCAN, HSE06, DD-PBE0, HISS, with the search for lower states, in our DFT code (154 atoms): 103 s on one H200.", "single points in HSE06, with the search for lower states, in our DFT code (154 atoms): 30 s on one H200."]}